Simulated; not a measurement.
{"formula": "BaRhIrSb2", "space_group": "I-4m2", "property": "Mössbauer parameters", "of": {"nucleus": "121Sb"}, "method": {"name": "r²SCAN+rVV10", "program": "dft", "known_error": "In our tests its isomer shifts missed 16 measured ones by 0.5 mm/s on average, and its quadrupole couplings missed 83 measured ones of various elements, three of them Sb's, by 10% in the median."}, "notes": ["The parameters are for atoms at rest. Velocities are for the γ ray of 37.13 keV. The coupling is eQVzz, for the ground level's tabulated quadrupole moment Q of −543 mb (Stone, IAEA, INDC(NDS)-0833, 2021).", "The isomer shift is against InSb, from the density at the nucleus by a straight line that is fitted to the measured shifts of 16 sites. In our tests that line put InSb itself at +0.47 mm/s, and not at zero. How well it ranks similar crystals hasn't been tested.", "Spin–orbit coupling is left out, which can move the gradients at and beside Ir and Sb. In our tests it moved some heavy elements' by next to nothing, and Bi's in Bi₂Se₃ by over half."], "values": {"sites": {"Sb": {"isomer_shift_mm_per_s": 1.11, "quadrupole_coupling_mm_per_s": 2.28, "Vzz_1e21_V_per_m2": -5.19, "asymmetry": 0.04, "Vzz_axis": "along c"}}}, "structure": {"cell": {"a": 4.228, "c": 13.704}, "sites": [["Ba", "2a", 0, 0, 0], ["Rh", "2c", 0, 0.5, 0.25], ["Ir", "2d", 0, 0.5, 0.75], ["Sb", "4e", 0, 0, 0.36]], "relaxed_in": "r²SCAN+rVV10", "starting_structure": "a calculated one from the Alexandria database"}, "ground_state": {"method": "r²SCAN+rVV10", "program": "dft", "energy_above_hull_meV_per_atom": 58, "magnetic_order": "none"}, "notes_on_the_results": {"notes": ["By Löwdin's projections, Sb's valence shell holds 1.54 s and 3.42 p electrons, of which the p orbital along the axis of Vzz holds 1.16 electrons, and the two across it 1.13 each on average. These counts move charge from anions to cations, so they compare only between sites with like neighbours, and to about 0.03 electron. In our tests an imbalance of under 0.2 electron followed the gradient poorly. In a few test crystals an s electron was worth about −19 mm/s of shift, and a p electron +1."]}, "run_times": {"this_property": ["r²SCAN+rVV10 single point with electric field gradients (5 atoms, 3,200 k-points): 17 s on 16 vCPUs (AMD EPYC).", "r²SCAN+rVV10 single point with electric field gradients (5 atoms, 1,728 k-points): 31 s on 4 vCPUs (AMD EPYC).", "r²SCAN+rVV10 single point (5 atoms, 800 k-points): 24 s on 4 vCPUs (AMD EPYC).", "Together these used 8.2 vCPU-minutes."]}}